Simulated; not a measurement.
{"formula": "IrAsS", "space_group": "Pca2_1", "property": "Seebeck coefficient against doping and temperature", "of": {"carriers": "electrons"}, "method": {"name": "Boltzmann equation at a constant relaxation time, on HSE06's bands with spin–orbit coupling, as our own script fitted them to its levels and r²SCAN's", "program": "The DFT code and BoltzTraP2 26.3.1", "known_error": "In our only tests with gaps over 1 eV in r²SCAN, on three oxides and TiCoSb, whose gaps reach 2.2 eV, it fell short of all 14 measured coefficients, typically by a third."}, "notes": ["BoltzTraP2 interpolated the bands from 461 k-points that symmetry leaves distinct, and misses further points near the edges by about 2 meV.", "Each mass is that of one parabolic band with as many electrons and the same conductivity or Seebeck coefficient.", "The values without an axis are for grains of all orientations side by side.", "While one sign of carrier conducts, the coefficient depends on how the relaxation time changes with energy, and not on its length. The second set of values has scattering in proportion to the density of states, which in doped crystals missed measurements by more, nearly always falling short, and sometimes had the wrong sign.", "Doping only moves the Fermi level in the static crystal's bands, which is crude at 10²¹ per cm³. Phonon drag and polarons are left out, and whether the crystal can be so doped or so heated isn't calculated.", "The remaining notes are on the crystal's structure and ground state.", "The gap in r²SCAN is typically 20 to 30% too narrow, by our tests."], "caution": "Some of these results are doubtful; see the notes after them.", "values": {"net_doping_per_cm3": [1e+18, 1e+19, 1e+20, 1e+21], "seebeck_coefficient_microvolt_per_K": {"300 K": [-434, -240, -84, -21], "600 K": [-525, -328, -149, -58], "900 K": [-586, -389, -204, -101]}, "seebeck_coefficient_with_scattering_by_density_of_states_microvolt_per_K": {"300 K": [-385, -194, -49, 21], "600 K": [-469, -273, -95, 25], "900 K": [-519, -321, -133, 10]}, "seebeck_coefficient_by_axis_microvolt_per_K": {"a": {"300 K": [-436, -242, -85, -21], "600 K": [-527, -330, -150, -58], "900 K": [-588, -391, -206, -100]}, "b": {"300 K": [-433, -239, -84, -18], "600 K": [-524, -328, -149, -50], "900 K": [-585, -388, -202, -91]}, "c": {"300 K": [-433, -240, -84, -25], "600 K": [-523, -327, -146, -67], "900 K": [-585, -388, -203, -112]}}, "conductivity_over_relaxation_time_1e18_per_ohm_m_s": {"300 K": [0.043, 0.43, 3.9, 21], "600 K": [0.039, 0.39, 3.6, 20], "900 K": [0.034, 0.34, 3.1, 20]}, "conductivity_over_relaxation_time_by_axis_1e18_per_ohm_m_s": {"a": {"300 K": [0.039, 0.39, 3.7, 20], "600 K": [0.036, 0.36, 3.4, 20], "900 K": [0.032, 0.32, 3.0, 19]}, "b": {"300 K": [0.045, 0.45, 4.1, 22], "600 K": [0.041, 0.4, 3.7, 21], "900 K": [0.035, 0.35, 3.3, 20]}, "c": {"300 K": [0.044, 0.44, 4.0, 20], "600 K": [0.04, 0.39, 3.6, 20], "900 K": [0.034, 0.34, 3.2, 20]}}, "fermi_level_above_the_conduction_band_bottom_eV": {"300 K": [-0.07, 0.0, 0.11, 0.41], "600 K": [-0.19, -0.07, 0.09, 0.39], "900 K": [-0.34, -0.16, 0.04, 0.35]}, "conductivity_mass_in_electron_masses": {"300 K": [0.66, 0.66, 0.72, 1.4], "600 K": [0.72, 0.73, 0.79, 1.4], "900 K": [0.83, 0.83, 0.9, 1.4]}, "seebeck_mass_in_electron_masses": {"300 K": [0.63, 0.63, 0.64, 0.7], "600 K": [0.64, 0.64, 0.65, 0.99], "900 K": [0.68, 0.69, 0.71, 1.2]}, "highest_power_factor_over_relaxation_time_1e10_W_per_m_K2_s": {"300 K": 3.1, "600 K": 7.9, "900 K": 20}, "doping_at_that_power_factor_per_cm3": {"300 K": 4e+19, "600 K": 1e+20, "900 K": 1e+21}, "seebeck_coefficient_at_that_power_factor_microvolt_per_K": {"300 K": -137, "600 K": -146, "900 K": -101}, "gap_of_these_bands_eV": 2.21}, "structure": {"cell": {"a": 5.811, "b": 5.815, "c": 5.807}, "sites": [["Ir", "4a", 0.0015, 0.2459, 0], ["As", "4a", 0.1167, 0.6336, 0.1162], ["S", "4a", 0.1129, 0.1355, 0.3871]], "relaxed_in": "r²SCAN", "starting_structure": "a calculated one from the Open Quantum Materials Database"}, "ground_state": {"method": "r²SCAN", "program": "dft", "energy_above_hull_meV_per_atom": 0, "magnetic_order": "none"}, "notes_on_the_results": {"notes": ["The bands are r²SCAN's, corrected by a fit to HSE06's own levels at 38 k-points. Near the edges the fit misses a point that is left out of it by about 8 meV, on average.", "The bands have a gap of 2.21 eV, against a gap of 1.61 eV in r²SCAN with spin–orbit coupling.", "Within 0.3 eV of their bottom, the conduction bands have minima at Γ (one valley).", "The highest power factor is sought among the dopings of 10¹⁷ to 10²¹ per cm³ that give the coefficient the carriers' own sign, and leave the Fermi level within 0.5 eV of the gap. At 900 K it is still rising at one of those limits."]}, "run_times": {"this_property": ["r²SCAN+SOC single point with band energies, 11 runs (12 atoms, 54 k-points): from 8 s (bands at 4 k-points) to 54 s (bands at 68 k-points) on 16 vCPUs, summing to 5.2 min.", "Gaussian-process model of a hybrid's correction to the bands, 3 runs: 4 to 5 s each on 4 vCPUs (AMD EPYC), summing to 13 s.", "HSE06+SOC single point with band energies, 3 runs (12 atoms, 3×3×3 k-mesh, light settings): from 2.1 min (bands at 9 k-points) to 3.0 min (bands at 12 k-points) on 16 vCPUs (AMD EPYC), summing to 7.5 min.", "BoltzTraP2, band interpolation and Boltzmann transport (12 atoms, 20 bands, 461 irreducible k-points): 28 s on 4 vCPUs (AMD EPYC).", "BoltzTraP2, band interpolation and search for valleys (12 atoms, 20 bands, 461 irreducible k-points): 22 s on 4 vCPUs (AMD EPYC).", "Together these used 3.5 vCPU-hours."]}}